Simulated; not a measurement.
{"formula": "ZrO2", "space_group": "P2_1/c", "property": "point defect", "of": {"defect": "Sn on Zr's site"}, "method": {"name": "HSE06 supercell at one k-point, with the atoms relaxed from where r²SCAN left them after a search in PBEsol, and corrected for its size, with r²SCAN's changes of energy in a larger supercell of 144 atoms", "program": "VASP 6.6.1, with our DFT code for the band gap and the permittivities, and pydefect 0.10.1 for the correction", "known_error": "This sort of defect wasn't checked systematically, but donors' levels deeper than 0.1 eV were 0.3 eV from measured ones on average, and anion vacancies' 0.5 eV; those tests had no larger supercell and no relaxation in the hybrid. This method failed a later check on impurities of many sorts, though it would have passed without the cases in Ge. It missed 11 of 52 measured levels, and we allowed at most a fifth. With each missed one put at a band edge, it was off by 17% of the gap on average, and a guess of mid-gap by 24%. That leaves out 54 more, which it hadn't settled or hadn't been run for. Of the 33 in hosts other than Ge it missed 2, and was off by 9%, against that guess's 24%."}, "notes": ["Charges from +2 to −2 were calculated, in a supercell of 72 atoms whose images lie 9.6 Å apart. There, at one mean-value k-point, away from Γ, VASP relaxed 48 defect structures with PBEsol, and then, with r²SCAN, the best at each charge that the defect held. A relaxation stops, often at its first step in the second functional, once it is predicted to gain under 4 meV more in the first or 8 meV in the second, and that gain is counted. One that runs out of steps may have up to 50 meV left. The size correction (after Kumagai and Oba) uses a static permittivity of 17 to 23 by axis.", "An electron that might trap itself beside it wasn't sought. This Sn has no valence electron left to give once the defect's charge is 0, so at +2 the further holes are on the host's atoms. Only the nearest neighbours are listed, so longer bonds may be left out.", "The remaining notes are on the crystal's structure and ground state.", "The gap in r²SCAN is typically 20 to 30% too narrow, by our tests."], "caution": "Some of these results are doubtful; see the notes after them.", "structure": {"cell": {"a": 5.154, "b": 5.225, "c": 5.332, "beta": 99.41}, "sites": [["Zr", "4e", 0.2239, 0.0422, 0.2903], ["O", "4e", 0.0503, 0.7427, 0.5222], ["O", "4e", 0.4313, 0.1674, 0.6551]], "relaxed_in": "r²SCAN", "starting_structure": "a measured one from the Crystallography Open Database"}, "values": {"host_band_gap_eV": 5.26, "stable_charges": null, "transition_levels": [{"charges": "+2/0", "above_valence_band_eV": null, "below_conduction_band_eV": null}, {"charges": "0/-2", "above_valence_band_eV": 4.36, "below_conduction_band_eV": 0.89}]}, "ground_state": {"method": "r²SCAN", "program": "our DFT code", "energy_above_hull_meV_per_atom": 0, "magnetic_order": "none"}, "notes_on_the_results": {"notes": ["VASP then relaxed the perfect cell and five of the defect's structures in HSE06, on the same lattice. The perfect cell's atoms moved by up to 0.01 Å, which gained 0.03 eV, and the defect's structures were given the same moves beforehand. The valence-band top is the perfect cell's highest level, moved by r²SCAN's step from its k-point to the true top. The gap of 5.26 eV is HSE06's by our DFT code on r²SCAN's structure, plus the 0.05 eV by which relaxing widened it at the cell's k-point.", "The study in r²SCAN has these doubts. A hole traps itself beside it by 0.50 eV, and in the perfect crystal by 0.38 eV, so the defect hardly binds it, and the energy and levels at a charge of +1 aren't counted. Whether a charge more positive than 0 is stable isn't known, since that turns on an energy that this method can't give. The hybrid started only from its structures, so a level beside a charge of +1 isn't settled here either.", "With r²SCAN, VASP also relaxed the states that are stable or nearly so in a larger supercell, of 144 atoms whose images lie 12.5 Å apart, and corrected them likewise. That changed their energies by +0.11 eV at +2, +0.02 eV at +1, 0.00 eV at 0, −0.02 eV at −1 and −0.06 eV at −2. HSE06 wasn't run in that cell, and its energies at those charges are given the same changes.", "As the Fermi level rises through the gap, the defect's charge seems to go from +2 to 0, then −2. (+2/0) isn't settled, and came out 0.60 eV above the valence-band top and 4.65 eV below the conduction-band bottom. It takes more than one electron at once (negative U), and there the charge +1 lies 0.31 eV higher. (0/−2) lies 4.36 eV above the valence-band top and 0.89 eV below the conduction-band bottom. It takes more than one electron at once (negative U), and there the charge −1 lies 0.23 eV higher.", "Counting from the valence-band top, the study from r²SCAN's energies, in HSE06's gap of 5.21 eV on r²SCAN's structure, has (+2/+1) at 0.44 eV; (+1/0) at 0.50 eV; (0/−2) at 4.39 eV. That study's energy at a charge of +1 isn't plain r²SCAN's, whose self-interaction tends to spread a carrier. The trapped hole's energy is taken from its orbital, as calculated in the same structure without that carrier. Not all of that study's levels are settled.", "At a charge of 0, it has 7 O at 2.04 to 2.36 Å, where Zr had 7 O at 2.05 to 2.27 Å. At a charge of −2, it has 7 O at 2.15 to 2.59 Å, where Zr had 7 O at 2.05 to 2.27 Å. At a charge of +2, it has 7 O at 2.02 to 2.41 Å, where Zr had 7 O at 2.05 to 2.27 Å, and one O atom has moved 1.0 Å off its site, and two O have formed a bond of 1.48 Å.", "The defect's own relaxation in HSE06 gained 0.04 eV at +2, 0.02 eV at +1, 0.01 eV at 0, 0.02 eV at −1 and 0.02 eV at −2. With self-interaction taken out, the study in r²SCAN traps a hole 0.50 eV from the valence-band top, at a charge of +1. Methods can differ by half an eV or more on such a carrier, even on one structure.", "The following capture's numbers are only for information, and aren't settled, since one of its two states isn't counted as stable. At a charge of −2 the defect can capture a hole from the valence-band top, which frees 4.13 eV. The atoms then move, by 1.8 amu^½ Å in mass-weighted distance, and give 1.13 eV to phonons, so the emission peaks at 3.00 eV. Of that relaxation, 0.30 eV is the correction for the cell's size, mostly for the ions' polarisation beyond it. The motion and its forces are only those within the cell. By the forces that set off that motion, the phonons' mean energy is 66 meV, and so the Huang–Rhys factor is 17. That makes the band 0.64 eV wide at half its height in the cold, and 0.69 eV at 300 K. The two states' parabolas cross 2.0 eV up, which is the classical barrier to capture without light. Any error in HSE06's gap passes into these energies. This capture is at the level (−1/−2), 4.13 eV above the valence-band top and 1.13 eV below the conduction-band bottom. That isn't among the levels above, since the state at a charge of −1 misses being stable by 0.23 eV where it comes nearest. In that state, with one unpaired electron and 48% of the atoms' spin on one Sn, it has 7 O at 2.08 to 2.49 Å, where Zr had 7 O at 2.05 to 2.27 Å.", "HSE06 often makes so wide a gap too narrow, by a few tenths of an eV or, in the widest, by over 2 eV, so levels may lie further from one edge or both than is given, and one just inside the true gap may be missed.", "This defect has no settled list of stable charges in HSE06 or DD-RSH-CAM, so the functionals aren't compared on those, or on whether it has donor or acceptor levels. The one level that can be compared is (0/−2): r²SCAN, HSE06 and DD-RSH-CAM put it 84%, 83% and 80% of the way up their gaps, and differ by 4% of the gap. Levels that aren't settled in HSE06 or DD-RSH-CAM are left out of this comparison, and the functionals may differ more on those. These results aren't independent: each hybrid starts from r²SCAN's structures and spins and tries no other charge, and r²SCAN takes HSE06's band edges.", "Across a series of dopants on Zr's site in this crystal, r²SCAN, HSE06 and DD-RSH-CAM mostly agree on the trend of the levels that all three give as values. Among 13 dopants, 30 pairs of those levels have the same charges and lie at least 5% of the gap apart in some functional, and all three put 29 of these pairs in the same order. That leaves out any level that one of them doesn't settle, on which they may agree less. On whether a dopant can turn positive, negative, both or neither anywhere in the gap, they agree for 10 of the 10 whose stable charges all three give."]}, "run_times": {"this_property": ["Our DFT code, r²SCAN single point (12 atoms, 72 k-points): 8 s on 4 vCPUs (AMD EPYC).", "Our DFT code, HSE06 single point with band energies (12 atoms, 40 k-points, bands at 5 k-points): 29 s on 16 vCPUs (AMD EPYC).", "Our DFT code, r²SCAN single point with band energies (12 atoms, 126 k-points, bands at 4 k-points): 7 s on 4 vCPUs (AMD EPYC).", "Our DFT code, r²SCAN DFPT Γ-point phonons, permittivity and Born charges with their ground state (12 atoms, 72 k-points, further k-points of its own for the field's response): 28 s on 16 vCPUs (Intel Xeon).", "pydefect, finite-size charge corrections, 64 runs: 1 to 5 s each on 4 vCPUs, summing to 2.5 min.", "Its runs, timed or not, include those on the perfect crystal, and the semilocal search for the defect's structures."]}}